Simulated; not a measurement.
{"formula": "RbNaMoF6", "space_group": "P-31c", "property": "refractive index and optical absorption", "method": {"name": "r²SCAN+U by independent particles, moved to HSE06's gap, without excitons, local fields, phonons or spin–orbit coupling", "program": "dft", "known_error": "We have no test on magnets, and in our tests on 54 other crystals with direct gaps over 1.2 eV, it missed the refractive index measured below the gap by 3% on average."}, "notes": ["In a magnet one shift for all transitions is crude, and those within an ion's own shell, which colour many such crystals, are missing.", "The onsets share the error of HSE06's gap. In our one test on a magnet of a 4d or 5d metal HSE06's gap was about 2 eV wider than the measured one, and in 44 magnetic insulators of 3d metals it missed by 0.7 eV on average.", "The remaining notes are on the crystal's structure and ground state.", "The gap in r²SCAN+U may be too narrow, but a U on Mo or W can also open a gap in a crystal that is really a metal.", "r²SCAN+U can choose the wrong magnetic order, or give one to a crystal that really has none."], "caution": "The crystal's structure or ground state is in some doubt; see the notes after the results.", "structure": {"cell": {"a": 5.722, "c": 11.846}, "sites": [["Rb", "2b", 0, 0, 0], ["Na", "2c", "1/3", "2/3", 0.25], ["Mo", "2d", "2/3", "1/3", 0.25], ["F", "12i", 0.0444, 0.3924, 0.6547]], "relaxed_in": "r²SCAN+U (U = 2.7 eV on Mo)", "starting_structure": "a calculated one from the Alexandria database"}, "values": {"refractive_index_at_long_wavelengths": 1.45, "electronic_permittivity": 2.09, "refractive_index_at_589_nm": 1.46, "refractive_index_at_589_nm_by_polarisation": {"across c": 1.46, "along c": 1.45}, "birefringence_at_long_wavelengths": 0.01, "birefringence_at_589_nm": 0.011, "abbe_number": null, "onset_of_direct_absorption_at_1_per_μm_eV": 5.54, "onset_above_band_gap_eV": 3.27, "onset_of_direct_absorption_at_10_per_μm_eV": 5.87, "direct_absorption_at_589_nm_per_μm": 0, "efficiency_of_an_ideal_solar_cell_0.5_μm_thick_by_direct_absorption_percent": 0.4}, "ground_state": {"method": "r²SCAN+U", "program": "dft", "energy_above_hull_meV_per_atom": 31, "magnetic_order": "ferromagnetic", "kind_of_order_is_decided_in_this_method": false}, "notes_on_the_results": {"notes": ["Every transition is moved up by 0.34 eV, which makes the least direct gap 2.29 eV, as in HSE06. That is also its band gap, to within 0.02 eV.", "The transition across r²SCAN+U's least direct gap, at Γ, is forbidden or nearly so: its Kane energy 2|p|²/m is under 0.01 eV. No transition at that point up to 3.0 eV higher has a mean Kane energy of 1 eV.", "Direct absorption that is under 1 per μm, but can still matter in a thick piece, begins at the least direct gap of 2.29 eV.", "The polarisations' onsets lie close together: their spread, from where one reaches 1 per μm to where all do, is 0.01 eV.", "Up to 9 eV, the mean ε₂, smoothed by 0.1 eV, has peaks of 1.7 at 6.0 eV, 1.3 at 7.0 eV and 2.3 at 8.1 eV.", "The mean index rises by 0.0078 from 656 to 486 nm, for an Abbe number of 59.0, which doesn't count, since the crystal absorbs at or near those wavelengths.", "Sunlight (AM1.5G) offers 9.3 mA/cm² above the band gap of 2.28 eV, of which a film 500 nm thick on a mirror, with no reflection at its front, absorbs 0.2. With only the radiative loss of a perfect absorber with that gap, a film's efficiency would be 0.4%.", "The remaining notes are on the crystal's structure and ground state.", "The magnetic order is undecided, since the lowest states are too close to rank with confidence."]}, "run_times": {"this_property": ["HSE06 single point, 2 runs (18 atoms, 32 k-points, spin-polarised): 15 to 20 s each on 16 vCPUs (AMD EPYC).", "PBEsol+U single point, 2 runs (18 atoms, 12 k-points, spin-polarised): 6 to 7 s each on 4 vCPUs (Intel Xeon).", "PBEsol+U search for the lowest filling of the orbitals (18 atoms, 12 k-points, spin-polarised, light settings): 43 s on 4 vCPUs (Intel Xeon).", "r²SCAN+U single point with independent-particle optics (18 atoms, 150 k-points, 75-point k-mesh for the optics, 152 bands, k·p interpolation between the k-points, spin-polarised): 16 s on 16 vCPUs (AMD EPYC).", "r²SCAN+U single point with independent-particle optics (18 atoms, 150 k-points, 1 k-point for the optics, 39 empty bands, spin-polarised): 14 s on 16 vCPUs (AMD EPYC).", "Together these used 21 vCPU-minutes."]}}